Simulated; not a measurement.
{"formula": "La2ZnSnBi3", "space_group": "P-4m2", "property": "relaxed structure and formation energy", "method": {"name": "r²SCAN+rVV10", "program": "dft"}, "notes": ["A learned potential took the relaxation's first steps, and DFT finished it. No distortion of lower symmetry was looked for, except any that an order of spins or orbitals brings, so the crystal may be unstable against one.", "The hull is built from a list of measured and predicted phases of these elements, in the same method. Most of those were relaxed by a learned potential and then loosely by DFT, which in a few left the potential's cell as it was.", "Without spin–orbit coupling, which lowers free atoms of Tl, Pb, Bi and Po, the cohesive energy is too high.", "The states at the Fermi level are averaged over about 0.1 eV.", "A label such as Bi1 counts that element's sites, in the structure's order.", "Our list of phases has no other structure of this formula, so none was compared."], "structure": {"cell": {"a": 4.548, "c": 10.096}, "sites": [["La", "2g", 0, 0.5, 0.2419], ["Zn", "1a", 0, 0, 0], ["Sn", "1c", 0.5, 0.5, 0.5], ["Bi", "1d", 0, 0, 0.5], ["Bi", "2g", 0, 0.5, 0.8454]], "relaxed_in": "r²SCAN+rVV10", "before_relaxation": {"source": "a calculated one, made by putting other elements into a structure from the Materials Project or the Crystallography Open Database and relaxing it with the learned potential PET-OMat", "space_group": "P-4m2", "cell": {"a": 4.665, "c": 9.764}, "sites": [["La", "2g", 0, 0.5, 0.2342], ["Zn", "1a", 0, 0, 0], ["Sn", "1c", 0.5, 0.5, 0.5], ["Bi", "1d", 0, 0, 0.5], ["Bi", "2g", 0, 0.5, 0.8322]]}}, "values": {"formation_energy_eV_per_atom": -0.721, "energy_above_hull_meV_per_atom": 46, "cohesive_energy_eV_per_atom": 3.76, "band_gap_eV": 0.0, "states_at_fermi_level_per_eV_per_atom": 0.41, "unenhanced_sommerfeld_coefficient_mJ_per_K2_per_mol_of_atoms": 0.96, "density_g_per_cm3": 8.66, "volume_Å3_per_atom": 29.83, "magnetic_order": "none", "formation_energy_with_spin_orbit_eV_per_atom": -0.721, "band_gap_with_spin_orbit_eV": 0.0, "states_at_fermi_level_with_spin_orbit_per_eV_per_atom": 0.36, "dimensions_of_bonding": 3, "is_polar": false, "nearest_neighbours_Å": {"Zn–Bi": 2.76, "Sn–Bi": 3.22, "La–Bi": 3.33}, "neighbours": {"La": "6 Bi (4 at 3.33 and 2 at 3.46 Å), 2 Zn at 3.34 Å and 2 Sn at 3.46 Å [1 more Bi at 4.00 Å]", "Zn": "4 Bi at 2.76 Å and 4 La at 3.34 Å", "Sn": "4 Bi at 3.22 Å and 4 La at 3.46 Å", "Bi1": "4 Sn at 3.22 Å and 4 La at 3.46 Å", "Bi2": "2 Zn at 2.76 Å (111° apart) and 4 La at 3.33 Å"}, "lowest_mixture_of_other_formulas": [{"formula": "La2ZnBi4", "space_group": "P-4m2", "share_of_atoms": 0.518, "formation_energy_eV_per_atom": -0.777, "structure_is_from": "the Materials Project"}, {"formula": "LaBi", "space_group": "Fm-3m", "share_of_atoms": 0.265, "formation_energy_eV_per_atom": -1.305, "structure_is_from": "the Materials Project"}, {"formula": "Sn", "share_of_atoms": 0.143}, {"formula": "LaZn13", "space_group": "Fm-3c", "share_of_atoms": 0.074, "formation_energy_eV_per_atom": -0.25, "structure_is_from": "the Materials Project"}], "energy_above_that_mixture_meV_per_atom": 46}, "notes_on_the_results": {"notes": ["The values with spin–orbit coupling rest on a further run, with no atom moved. All the others leave it out. The coupling's change in the states at the Fermi level is only rough, above all near a band's edge, since its tetrahedra aren't corrected for the bands' curvature.", "The formation energy is relative to double hcp La, hcp Zn, grey Sn and rhombohedral Bi.", "No lower state came from starting with parallel or opposed spins."], "on_the_method": {"known_error": "On compounds with a large volume per atom in our tests, it missed measured formation enthalpies by 0.06 eV per atom and volumes by 1.7% on average. Its competing phases and elements may have used any of our builds. Put on one zero, their energies agreed within 0.13 meV per atom in nine of ten, but about one magnetic run in fifty ended in another state."}}, "run_times": {"relaxation_and_ground_state": ["The learned potential PET-MAD, first guess at the structure, which DFT may not use (7 atoms): 13 s on 4 vCPUs (Intel Xeon).", "r²SCAN+rVV10 single point, 9 runs (7 atoms): from 9 s (196 k-points, light settings) to 21 s (192 k-points, spin-polarised, light settings) on 4 vCPUs (AMD EPYC), summing to 2.2 min.", "r²SCAN+rVV10 single point, 3 runs (14 atoms, spin-polarised, light settings): from 8 s (100 k-points) to 18 s (128 k-points) on 16 vCPUs (AMD EPYC), summing to 38 s.", "r²SCAN+rVV10 relaxation (7 atoms, 192 k-points, 5 steps): 11 s on 16 vCPUs (AMD EPYC).", "r²SCAN+rVV10 single point with band energies (7 atoms, 216 k-points, bands at 121 k-points): 9 s on 16 vCPUs (AMD EPYC).", "r²SCAN+rVV10 single point with density of states (7 atoms, 147 k-points, 1,176-point k-mesh for the density of states): 11 s on 16 vCPUs (AMD EPYC).", "r²SCAN+rVV10+SOC single point with density of states (7 atoms, 147 k-points, 1,176-point k-mesh for the density of states): 36 s on 16 vCPUs (AMD EPYC).", "Together these used 38 vCPU-minutes."]}}